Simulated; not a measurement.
{"formula": "Li2CdFeF6", "space_group": "P1", "property": "magnetic ground state among collinear orders", "method": {"name": "r²SCAN+U (U = 2.5 eV on Fe)", "program": "dft", "known_error": "On oxides and halides with a U in our tests, it told rightly whether a magnet has a net moment or is an antiferromagnet in 158 of 184, missed measured ordered moments by 0.3 μB on average, and gave an order to 10 of 11 that really have none. Its competing phases and elements may have used any of our builds. Put on one zero, their energies agreed within 0.13 meV per atom in nine of ten, but about one magnetic run in fifty ended in another state."}, "notes": ["The moments are spins alone, and a site's is that within a sphere whose radius is about 0.4 of its atom's shortest bond.", "A label such as F1 counts that element's sites, in the structure's order.", "In our tests on five chlorides and bromides, the gap in r²SCAN with a U was up to 1.5 eV too narrow. We have tested no fluoride, whose gap may be several eV too narrow."], "caution": "Some of these results are doubtful; see the notes after them.", "values": {"magnetic_order": "ferromagnetic", "kind_of_order_is_decided_in_this_method": false, "net_moment_μB_per_formula_unit": 4.0, "magnetisation_T": 0.41, "site_moments_μB": {"Fe": 3.44, "F1": 0.03, "F4": 0.04}, "list_of_orders": [{"order": "spins opposed in none of the Fe–Fe pairs at 5.23 Å, none at 5.26 Å and all at 5.56 Å", "energy_meV_per_magnetic_atom": -0.1}, {"order": "spins opposed in all of the Fe–Fe pairs at 5.23 Å, all at 5.26 Å and all at 5.56 Å", "energy_meV_per_magnetic_atom": 0.0}, {"order": "parallel spins", "energy_meV_per_magnetic_atom": 0}, {"order": "spins opposed in all of the Fe–Fe pairs at 5.23 Å, none at 5.26 Å and all at 5.56 Å", "energy_meV_per_magnetic_atom": 0.0}]}, "structure": {"cell": {"a": 5.226, "b": 5.264, "c": 5.559, "alpha": 62.1, "beta": 63.01, "gamma": 60.52}, "sites": [["Li", "1a", 0, 0, 0], ["Li", "1a", 0.4985, 0.5221, 0.4835], ["Cd", "1a", 0.7809, 0.7993, 0.6374], ["Fe", "1a", 0.2883, 0.3081, 0.1146], ["F", "1a", 0.1087, 0.3629, 0.826], ["F", "1a", 0.2074, 0.8929, 0.3007], ["F", "1a", 0.3462, 0.7262, 0.8064], ["F", "1a", 0.568, 0.2417, 0.3067], ["F", "1a", 0.7049, 0.1316, 0.8126], ["F", "1a", 0.8702, 0.6094, 0.3008]], "relaxed_in": "r²SCAN+U (U = 2.5 eV on Fe)", "starting_structure": "a calculated one from the Alexandria database"}, "ground_state": {"method": "r²SCAN+U", "program": "dft", "energy_above_hull_meV_per_atom": 43}, "notes_on_the_results": {"notes": ["By their coarse meshes of k-points, the list's energies can be several meV off.", "The lowest orders that were compared lie within 1 meV per magnetic atom of each other, so in this method the crystal would order only below about 10 K, if at all, unless other pairs of spins couple more strongly.", "The magnetic order is undecided, since the lowest states are too close to rank with confidence. One of them has opposed spins and no net moment, and the values are for another.", "No state is clearly lower than this one, of those found from nine collinear starts. The list's distances and energies, per Fe, are from rougher runs with fewer k-points, on the structure relaxed from parallel spins. With the full k-points, and relaxed only where that promised a gain, the best other state lies 0.1 meV per Fe lower. That is so slight that parallel spins are shown by convention. The gap depends on the order: in r²SCAN+U and on the same k-points, another state, with opposed spins and no net moment, has a gap that is 0.09 eV wider. The list leaves out further states, from 0.0 up.", "The electrons with a U may settle in several states, and this is the lowest that a search found in this cell."]}}